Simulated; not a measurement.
{"material": "amorphous Si₀.₅Ti₀.₅O₁.₂₂N₀.₅₂ on GaN", "family": "amorphous insulators on GaN and silicon carbide", "design": {"channel": "GaN", "host": "Ti", "guest": "Si", "share": 0.5, "nitrogen": 0.3}, "what": "one periodic stack of amorphous Si₀.₅Ti₀.₅O₁.₂₂N₀.₅₂ and GaN(0001), with two interfaces", "formula": "Ga120Ti22H18N146O58Si22", "method": "Quenched from the melt with the learned potential PET-MAD, and partly relaxed in r²SCAN with the channel's inner planes held. The barriers use this stack's line-up, HSE06 edges for the channel, and dielectric-dependent PBE0 edges for the vibrating glass. The channel is two mirrored halves, whose backs are capped with hydrogen and face each other across a gap.", "check_against_measurements": {"summary": "Barriers for holes were compared with 18 photoemission values from three groups, mostly of simple oxides on GaN. A change of insulator within one group's values was 0.63 eV off, against 1.03 eV for predicting no change, but among the metal oxides alone it was hardly better than predicting no change. Barriers for electrons failed the same check (1.6 eV off, no better than no change), and oxynitrides, the interface's own dipole and the other properties are unchecked.", "properties": {"barrier for holes": {"bar": "missed, with an error in a change of 0.63 eV, where 0.5 was allowed and predicting no change gives 1.03", "least_change_taken_as_resolved": "0.65 eV"}}, "failed": {"barrier for electrons": "an error in a change of 1.63 eV, against a bar of 0.50 and 1.60 for predicting no change"}}, "known_limit": "Against 12 measured cases on GaN and SiC, ten of this method's conduction edges were within about 0.8 eV, as often high as low. MgO's was about 3 eV too low, and that of an oxide of Al and Ti 1.5 eV too high. So a change in the barrier for electrons between insulators was no better than predicting none.", "caveats": ["By our own rule, a cell is partly crystallised if its cations' strongest Bragg peak is over half a perfect crystal's. Glassy ones have 0.15 to 0.4 of it, and some lie between.", "The hybrid's gaps of these glasses can miss those of real films by about 2 eV either way. Silica's is 9.9 eV against a measured 8.9 (Afanas'ev and Stesmans, 2000), and MgO's barriers on GaN are 2.3 eV for holes and 0.1 for electrons, against a measured 1.2 and 2.8 (Supardan and colleagues, 2019)."], "against_photoemission": "This very pair wasn't compared. In the check's SiO₂ on GaN, the barrier for holes is within 0.1 eV of the median of 2 series of measurements (whose values span 1.2 eV). In the check's TiO₂ on GaN, the insulator's conduction edge over the channel's valence edge is 0.53 eV above one group's measured value, and the barrier for holes is 0.34 eV above one group's measured value. Nitrogen moves the valence edge, and this design may miss by another amount.", "quench_ps": 13.8, "partly_crystallised": false, "strongest_bragg_peak_of_the_cations": 0.214, "barriers_ev": {"electrons": 0.865, "holes": 0.555}, "r2scan_gap_at_one_k_point_ev": 1.803, "largest_force_left_ev_angstrom": 0.071, "structure_from_learned_potential": {"lattice_angstrom": [[9.567, 5.524, 0.0], [-9.567, 5.524, 0.0], [0.0, 0.0, 45.215]], "sites_fractional": [["Ga", 0.0023, 0.506, 0.6218], ["Ga", 0.1777, 0.8463, 0.6179], ["Ga", 0.0074, 0.005, 0.6203], ["Ga", 0.1739, 0.3413, 0.6193], ["Ga", 0.3404, 0.6723, 0.6189], ["Ga", 0.3425, 0.1808, 0.6184], ["Ga", 0.5108, 0.5075, 0.6177], ["Ga", 0.6668, 0.834, 0.6222], ["Ga", 0.5112, 0.0049, 0.6204], ["Ga", 0.6698, 0.3333, 0.6213], ["Ga", 0.8375, 0.6773, 0.6238], ["Ga", 0.8424, 0.1692, 0.619], ["N", 0.1695, 0.6712, 0.6068], ["N", 0.3479, 0.0138, 0.6058], ["N", 0.1725, 0.1725, 0.6053], ["N", 0.3407, 0.5061, 0.6061], ["N", 0.5054, 0.8384, 0.6058], ["N", 0.5083, 0.3388, 0.6043], ["N", 0.6763, 0.6767, 0.6056], ["N", 0.8356, 0.9971, 0.6066], ["N", 0.6764, 0.171, 0.6061], ["N", 0.8355, 0.507, 0.6091], ["N", 0.0056, 0.8379, 0.6069], ["N", 0.0057, 0.3433, 0.6062], ["Ga", 0.1664, 0.6664, 0.5632], ["Ga", 0.3362, 0.0025, 0.5626], ["Ga", 0.1671, 0.167, 0.5625], ["Ga", 0.3342, 0.5005, 0.5627], ["Ga", 0.5015, 0.8344, 0.5628], ["Ga", 0.5012, 0.3337, 0.5622], ["Ga", 0.669, 0.669, 0.563], ["Ga", 0.8329, 0.9985, 0.5634], ["Ga", 0.6678, 0.1674, 0.5631], ["Ga", 0.8333, 0.5013, 0.5644], ["Ga", 0.9994, 0.8333, 0.5634], ["Ga", 0.0005, 0.335, 0.563], ["N", 0.0, 0.5, 0.5489], ["N", 0.1667, 0.8333, 0.5489], ["N", 0.0, 0.0, 0.5489], ["N", 0.1667, 0.3333, 0.5489], ["N", 0.3333, 0.6667, 0.5489], ["N", 0.3333, 0.1667, 0.5489], ["N", 0.5, 0.5, 0.5489], ["N", 0.6667, 0.8333, 0.5489], ["N", 0.5, 0.0, 0.5489], ["N", 0.6667, 0.3333, 0.5489], ["N", 0.8333, 0.6667, 0.5489], ["N", 0.8333, 0.1667, 0.5489], ["Ga", 0.0, 0.5, 0.5057], ["Ga", 0.1667, 0.8333, 0.5057], ["Ga", 0.0, 0.0, 0.5057], ["Ga", 0.1667, 0.3333, 0.5057], ["Ga", 0.3333, 0.6667, 0.5057], ["Ga", 0.3333, 0.1667, 0.5057], ["Ga", 0.5, 0.5, 0.5057], ["Ga", 0.6667, 0.8333, 0.5057], ["Ga", 0.5, 0.0, 0.5057], ["Ga", 0.6667, 0.3333, 0.5057], ["Ga", 0.8333, 0.6667, 0.5057], ["Ga", 0.8333, 0.1667, 0.5057], ["N", 0.1667, 0.6667, 0.4915], ["N", 0.3333, 1.0, 0.4915], ["N", 0.1667, 0.1667, 0.4915], ["N", 0.3333, 0.5, 0.4915], ["N", 0.5, 0.8333, 0.4915], ["N", 0.5, 0.3333, 0.4915], ["N", 0.6667, 0.6667, 0.4915], ["N", 0.8333, 1.0, 0.4915], ["N", 0.6667, 0.1667, 0.4915], ["N", 0.8333, 0.5, 0.4915], ["N", 0.0, 0.8333, 0.4915], ["N", 1.0, 0.3333, 0.4915], ["Ga", 0.1667, 0.6667, 0.4482], ["Ga", 0.3333, 1.0, 0.4482], ["Ga", 0.1667, 0.1667, 0.4482], ["Ga", 0.3333, 0.5, 0.4482], ["Ga", 0.5, 0.8333, 0.4482], ["Ga", 0.5, 0.3333, 0.4482], ["Ga", 0.6667, 0.6667, 0.4482], ["Ga", 0.8333, 1.0, 0.4482], ["Ga", 0.6667, 0.1667, 0.4482], ["Ga", 0.8333, 0.5, 0.4482], ["Ga", 0.0, 0.8333, 0.4482], ["Ga", 1.0, 0.3333, 0.4482], ["N", 0.0, 0.5, 0.4341], ["N", 0.1667, 0.8333, 0.4341], ["N", 0.0, 0.0, 0.4341], ["N", 0.1667, 0.3333, 0.4341], ["N", 0.3333, 0.6667, 0.4341], ["N", 0.3333, 0.1667, 0.4341], ["N", 0.5, 0.5, 0.4341], ["N", 0.6667, 0.8333, 0.4341], ["N", 0.5, 0.0, 0.4341], ["N", 0.6667, 0.3333, 0.4341], ["N", 0.8333, 0.6667, 0.4341], ["N", 0.8333, 0.1667, 0.4341], ["Ga", 0.0, 0.5, 0.3908], ["Ga", 0.1667, 0.8333, 0.3908], ["Ga", 0.0, 0.0, 0.3908], ["Ga", 0.1667, 0.3333, 0.3908], ["Ga", 0.3333, 0.6667, 0.3908], ["Ga", 0.3333, 0.1667, 0.3908], ["Ga", 0.5, 0.5, 0.3908], ["Ga", 0.6667, 0.8333, 0.3908], ["Ga", 0.5, 0.0, 0.3908], ["Ga", 0.6667, 0.3333, 0.3908], ["Ga", 0.8333, 0.6667, 0.3908], ["Ga", 0.8333, 0.1667, 0.3908], ["N", 0.1667, 0.6667, 0.3766], ["N", 0.3333, 1.0, 0.3766], ["N", 0.1667, 0.1667, 0.3766], ["N", 0.3333, 0.5, 0.3766], ["N", 0.5, 0.8333, 0.3766], ["N", 0.5, 0.3333, 0.3766], ["N", 0.6667, 0.6667, 0.3766], ["N", 0.8333, 1.0, 0.3766], ["N", 0.6667, 0.1667, 0.3766], ["N", 0.8333, 0.5, 0.3766], ["N", 0.0, 0.8333, 0.3766], ["N", 1.0, 0.3333, 0.3766], ["H", 0.3333, 1.0, 0.3541], ["H", 0.1667, 0.1667, 0.3541], ["H", 0.3333, 0.5, 0.3541], ["H", 0.5, 0.8333, 0.3541], ["H", 0.6667, 0.6667, 0.3541], ["H", 0.6667, 0.1667, 0.3541], ["H", 0.8333, 0.5, 0.3541], ["H", 0.0, 0.8333, 0.3541], ["H", 1.0, 0.3333, 0.3541], ["Ga", 0.9936, 0.4926, 0.9984], ["Ga", 0.1601, 0.8334, 0.9976], ["Ga", 0.9939, 0.9955, 0.0001], ["Ga", 0.1591, 0.3293, 0.0011], ["Ga", 0.3235, 0.6688, 0.001], ["Ga", 0.3288, 0.1649, 0.0013], ["Ga", 0.4894, 0.4982, 0.9986], ["Ga", 0.6546, 0.8233, 0.9992], ["Ga", 0.496, 0.9975, 0.9985], ["Ga", 0.6635, 0.3315, 0.0021], ["Ga", 0.8198, 0.6547, 0.0003], ["Ga", 0.8236, 0.1609, 0.9992], ["N", 0.1556, 0.6652, 0.0134], ["N", 0.3306, 0.9997, 0.0137], ["N", 0.1628, 0.1634, 0.0145], ["N", 0.3255, 0.5006, 0.0139], ["N", 0.4934, 0.8321, 0.0145], ["N", 0.4936, 0.3331, 0.0134], ["N", 0.6566, 0.6606, 0.0145], ["N", 0.825, 0.9939, 0.0124], ["N", 0.6605, 0.1615, 0.015], ["N", 0.8314, 0.4955, 0.0148], ["N", 0.9898, 0.8253, 0.0131], ["N", 0.9903, 0.325, 0.0143], ["Ga", 0.1646, 0.6665, 0.0569], ["Ga", 0.3335, 0.9996, 0.0571], ["Ga", 0.1663, 0.1663, 0.0577], ["Ga", 0.333, 0.5005, 0.0573], ["Ga", 0.4995, 0.8337, 0.0574], ["Ga", 0.4992, 0.3338, 0.0574], ["Ga", 0.6655, 0.6661, 0.0574], ["Ga", 0.8321, 0.9994, 0.0567], ["Ga", 0.666, 0.1653, 0.0576], ["Ga", 0.8342, 0.4998, 0.0575], ["Ga", 0.999, 0.8318, 0.0567], ["Ga", 0.9982, 0.3323, 0.0573], ["N", 0.0, 0.5, 0.0716], ["N", 0.1667, 0.8333, 0.0716], ["N", 0.0, 0.0, 0.0716], ["N", 0.1667, 0.3333, 0.0716], ["N", 0.3333, 0.6667, 0.0716], ["N", 0.3333, 0.1667, 0.0716], ["N", 0.5, 0.5, 0.0716], ["N", 0.6667, 0.8333, 0.0716], ["N", 0.5, 0.0, 0.0716], ["N", 0.6667, 0.3333, 0.0716], ["N", 0.8333, 0.6667, 0.0716], ["N", 0.8333, 0.1667, 0.0716], ["Ga", 0.0, 0.5, 0.1149], ["Ga", 0.1667, 0.8333, 0.1149], ["Ga", 0.0, 0.0, 0.1149], ["Ga", 0.1667, 0.3333, 0.1149], ["Ga", 0.3333, 0.6667, 0.1149], ["Ga", 0.3333, 0.1667, 0.1149], ["Ga", 0.5, 0.5, 0.1149], ["Ga", 0.6667, 0.8333, 0.1149], ["Ga", 0.5, 0.0, 0.1149], ["Ga", 0.6667, 0.3333, 0.1149], ["Ga", 0.8333, 0.6667, 0.1149], ["Ga", 0.8333, 0.1667, 0.1149], ["N", 0.1667, 0.6667, 0.129], ["N", 0.3333, 1.0, 0.129], ["N", 0.1667, 0.1667, 0.129], ["N", 0.3333, 0.5, 0.129], ["N", 0.5, 0.8333, 0.129], ["N", 0.5, 0.3333, 0.129], ["N", 0.6667, 0.6667, 0.129], ["N", 0.8333, 1.0, 0.129], ["N", 0.6667, 0.1667, 0.129], ["N", 0.8333, 0.5, 0.129], ["N", 0.0, 0.8333, 0.129], ["N", 1.0, 0.3333, 0.129], ["Ga", 0.1667, 0.6667, 0.1723], ["Ga", 0.3333, 1.0, 0.1723], ["Ga", 0.1667, 0.1667, 0.1723], ["Ga", 0.3333, 0.5, 0.1723], ["Ga", 0.5, 0.8333, 0.1723], ["Ga", 0.5, 0.3333, 0.1723], ["Ga", 0.6667, 0.6667, 0.1723], ["Ga", 0.8333, 1.0, 0.1723], ["Ga", 0.6667, 0.1667, 0.1723], ["Ga", 0.8333, 0.5, 0.1723], ["Ga", 0.0, 0.8333, 0.1723], ["Ga", 1.0, 0.3333, 0.1723], ["N", 0.0, 0.5, 0.1865], ["N", 0.1667, 0.8333, 0.1865], ["N", 0.0, 0.0, 0.1865], ["N", 0.1667, 0.3333, 0.1865], ["N", 0.3333, 0.6667, 0.1865], ["N", 0.3333, 0.1667, 0.1865], ["N", 0.5, 0.5, 0.1865], ["N", 0.6667, 0.8333, 0.1865], ["N", 0.5, 0.0, 0.1865], ["N", 0.6667, 0.3333, 0.1865], ["N", 0.8333, 0.6667, 0.1865], ["N", 0.8333, 0.1667, 0.1865], ["Ga", 0.0, 0.5, 0.2298], ["Ga", 0.1667, 0.8333, 0.2298], ["Ga", 0.0, 0.0, 0.2298], ["Ga", 0.1667, 0.3333, 0.2298], ["Ga", 0.3333, 0.6667, 0.2298], ["Ga", 0.3333, 0.1667, 0.2298], ["Ga", 0.5, 0.5, 0.2298], ["Ga", 0.6667, 0.8333, 0.2298], ["Ga", 0.5, 0.0, 0.2298], ["Ga", 0.6667, 0.3333, 0.2298], ["Ga", 0.8333, 0.6667, 0.2298], ["Ga", 0.8333, 0.1667, 0.2298], ["N", 0.1667, 0.6667, 0.2439], ["N", 0.3333, 1.0, 0.2439], ["N", 0.1667, 0.1667, 0.2439], ["N", 0.3333, 0.5, 0.2439], ["N", 0.5, 0.8333, 0.2439], ["N", 0.5, 0.3333, 0.2439], ["N", 0.6667, 0.6667, 0.2439], ["N", 0.8333, 1.0, 0.2439], ["N", 0.6667, 0.1667, 0.2439], ["N", 0.8333, 0.5, 0.2439], ["N", 0.0, 0.8333, 0.2439], ["N", 1.0, 0.3333, 0.2439], ["H", 0.3333, 1.0, 0.2665], ["H", 0.1667, 0.1667, 0.2665], ["H", 0.3333, 0.5, 0.2665], ["H", 0.5, 0.8333, 0.2665], ["H", 0.6667, 0.6667, 0.2665], ["H", 0.6667, 0.1667, 0.2665], ["H", 0.8333, 0.5, 0.2665], ["H", 0.0, 0.8333, 0.2665], ["H", 1.0, 0.3333, 0.2665], ["O", 0.4897, 0.6513, 0.7086], ["O", 0.9734, 0.1919, 0.9112], ["O", 0.1545, 0.3272, 0.9608], ["Ti", 0.3362, 0.8762, 0.9341], ["N", 0.5559, 0.4258, 0.7094], ["O", 0.7779, 0.6553, 0.718], ["O", 0.3063, 0.4265, 0.8089], ["O", 0.879, 0.157, 0.6578], ["N", 0.7823, 0.1829, 0.8586], ["Ti", 0.6887, 0.2791, 0.8743], ["N", 0.4607, 0.5902, 0.8959], ["O", 0.7064, 0.6358, 0.9111], ["Si", 0.3833, 0.3565, 0.8267], ["Ti", 0.2081, 0.7312, 0.6763], ["O", 0.0206, 0.0067, 0.96], ["O", 0.5606, 0.0037, 0.6615], ["O", 0.1334, 0.5132, 0.8039], ["N", 0.1941, 0.8893, 0.9573], ["Si", 0.7747, 0.2742, 0.7345], ["O", 0.9909, 0.4541, 0.9586], ["O", 0.5275, 0.5679, 0.7674], ["Si", 0.1533, 0.3948, 0.82], ["N", 0.8248, 0.9031, 0.7041], ["O", 0.7385, 0.9026, 0.8978], ["O", 0.6159, 0.7848, 0.6626], ["O", 0.0741, 0.4592, 0.7106], ["O", 0.5061, 0.1991, 0.859], ["Si", 0.1513, 0.0076, 0.9443], ["Ti", 0.2783, 0.0438, 0.6826], ["Ti", 0.4973, 0.8113, 0.6931], ["O", 0.219, 0.3671, 0.7403], ["N", 0.0379, 0.2245, 0.8073], ["N", 0.2837, 0.9305, 0.8462], ["O", 0.0143, 0.5461, 0.6642], ["Ti", 0.9366, 0.8295, 0.7026], ["Si", 0.3841, 0.3266, 0.9342], ["N", 0.2175, 0.5083, 0.9121], ["Si", 0.0251, 0.1784, 0.6702], ["O", 0.1396, 0.9681, 0.7083], ["O", 0.7789, 0.1424, 0.9565], ["Si", 0.8933, 0.6271, 0.8514], ["O", 0.3869, 0.7416, 0.8572], ["O", 0.1691, 0.7273, 0.901], ["Ti", 0.7994, 0.0273, 0.7235], ["O", 0.7525, 0.4866, 0.868], ["Si", 0.6494, 0.1742, 0.9465], ["O", 0.4525, 0.1, 0.6987], ["O", 0.4418, 0.1214, 0.8025], ["Ti", 0.6432, 0.6427, 0.685], ["N", 0.8225, 0.434, 0.7186], ["Si", 0.636, 0.5314, 0.9392], ["O", 0.8403, 0.7235, 0.6647], ["O", 0.8291, 0.6221, 0.8187], ["Ti", 0.5346, 0.006, 0.7611], ["Si", 0.3849, 0.8589, 0.836], ["O", 0.3117, 0.6963, 0.9599], ["Ti", 0.9613, 0.222, 0.874], ["N", 0.4678, 0.4861, 0.9551], ["Si", 0.2956, 0.4413, 0.8866], ["Ti", 0.6534, 0.9325, 0.9346], ["N", 0.2653, 0.1777, 0.8303], ["Ti", 0.1654, 0.8281, 0.743], ["O", 0.4101, 0.4182, 0.8605], ["O", 0.0444, 0.0441, 0.6609], ["O", 0.547, 0.985, 0.8349], ["Si", 0.976, 0.5237, 0.7006], ["O", 0.6612, 0.2015, 0.9108], ["O", 0.0109, 0.1884, 0.7064], ["Ti", 0.0558, 0.3673, 0.9355], ["Si", 0.6976, 0.1211, 0.8257], ["N", 0.5131, 0.009, 0.955], ["Si", 0.5231, 0.3535, 0.6751], ["O", 0.9964, 0.8514, 0.7494], ["O", 0.6457, 0.6927, 0.8547], ["N", 0.1162, 0.6954, 0.7678], ["N", 0.6297, 0.2899, 0.6621], ["O", 0.7363, 0.1757, 0.7033], ["Si", 0.0685, 0.3281, 0.7283], ["N", 0.5549, 0.5029, 0.657], ["O", 0.9482, 0.4002, 0.8946], ["Ti", 0.1688, 0.8712, 0.883], ["O", 0.5419, 0.3807, 0.9182], ["Si", 0.9001, 0.1559, 0.7819], ["N", 0.2222, 0.887, 0.6584], ["N", 0.5992, 0.9349, 0.7281], ["N", 0.628, 0.2037, 0.7547], ["O", 0.9099, 0.0314, 0.7607], ["O", 0.3286, 0.8002, 0.7068], ["Ti", 0.4197, 0.6496, 0.9368], ["Si", 0.7071, 0.4916, 0.7284], ["Ti", 0.5437, 0.7678, 0.8791], ["O", 0.6467, 0.301, 0.9623], ["O", 0.3031, 0.1729, 0.9523], ["N", 0.5402, 0.4104, 0.8112], ["O", 0.3306, 0.9866, 0.9057], ["Si", 0.5995, 0.1438, 0.6813], ["O", 0.3191, 0.6331, 0.7596], ["Si", 0.9253, 0.8971, 0.7751], ["O", 0.3605, 0.223, 0.6619], ["Ti", 0.3952, 0.5389, 0.7438], ["O", 0.3395, 0.695, 0.6595], ["N", 0.4796, 0.8213, 0.9139], ["Ti", 0.9227, 0.9212, 0.8865], ["Ti", 0.5938, 0.2893, 0.7914], ["O", 0.7065, 0.4776, 0.7649], ["O", 0.7072, 0.2752, 0.8177], ["N", 0.6111, 0.7869, 0.9579], ["Ti", 0.6058, 0.548, 0.8772], ["O", 0.1565, 0.3232, 0.6594], ["N", 0.9141, 0.259, 0.75], ["Ti", 0.1044, 0.5435, 0.8821], ["O", 0.3475, 0.7894, 0.8032], ["O", 0.7565, 0.5828, 0.963], ["Si", 0.2259, 0.6563, 0.7846], ["O", 0.2805, 0.3086, 0.9072], ["Ti", 0.6826, 0.5885, 0.7938], ["Si", 0.3719, 0.1036, 0.8363], ["O", 0.0535, 0.6935, 0.7071], ["N", 0.9544, 0.7886, 0.8687], ["O", 0.0297, 0.9722, 0.8028], ["N", 0.735, 0.0701, 0.7937], ["N", 0.154, 0.3996, 0.8589], ["O", 0.355, 0.9494, 0.7537], ["N", 0.9904, 0.0669, 0.8579], ["Si", 0.0825, 0.1042, 0.8256], ["O", 0.0984, 0.9788, 0.909], ["O", 0.0262, 0.6022, 0.8514], ["O", 0.7709, 0.7777, 0.7828]]}, "structure_after_r2scan": {"lattice_angstrom": [[9.567, 5.524, 0.0], [-9.567, 5.524, 0.0], [0.0, 0.0, 45.215]], "sites_fractional": [["Ga", 0.0023, 0.5044, 0.6223], ["Ga", 0.1779, 0.8446, 0.6188], ["Ga", 0.0071, 0.0038, 0.6204], ["Ga", 0.1739, 0.3399, 0.6197], ["Ga", 0.3402, 0.6704, 0.6192], ["Ga", 0.342, 0.1787, 0.619], ["Ga", 0.5102, 0.5055, 0.6183], ["Ga", 0.6666, 0.8316, 0.6228], ["Ga", 0.5117, 0.0032, 0.621], ["Ga", 0.6693, 0.3307, 0.6218], ["Ga", 0.8377, 0.6759, 0.6241], ["Ga", 0.8425, 0.1676, 0.6196], ["N", 0.1696, 0.6699, 0.607], ["N", 0.3479, 0.0122, 0.6063], ["N", 0.1728, 0.1714, 0.6054], ["N", 0.3405, 0.5045, 0.6062], ["N", 0.5056, 0.8367, 0.6061], ["N", 0.5081, 0.3369, 0.6047], ["N", 0.676, 0.6747, 0.606], ["N", 0.8354, 0.9957, 0.6068], ["N", 0.6765, 0.1691, 0.6063], ["N", 0.8354, 0.5053, 0.6093], ["N", 0.006, 0.8368, 0.6072], ["N", 0.0059, 0.3419, 0.6064], ["Ga", 0.1663, 0.6663, 0.5633], ["Ga", 0.3362, 0.0024, 0.563], ["Ga", 0.1673, 0.1671, 0.5627], ["Ga", 0.3341, 0.5003, 0.5629], ["Ga", 0.5016, 0.8343, 0.5631], ["Ga", 0.5012, 0.3335, 0.5624], ["Ga", 0.6689, 0.6689, 0.5633], ["Ga", 0.8327, 0.9983, 0.5636], ["Ga", 0.6678, 0.1672, 0.5633], ["Ga", 0.8333, 0.5011, 0.5646], ["Ga", 0.9996, 0.8332, 0.5636], ["Ga", 0.0006, 0.3349, 0.5633], ["N", 0.0, 0.5, 0.5489], ["N", 0.1667, 0.8333, 0.5489], ["N", 0.0, 0.0, 0.5489], ["N", 0.1667, 0.3333, 0.5489], ["N", 0.3333, 0.6667, 0.5489], ["N", 0.3333, 0.1667, 0.5489], ["N", 0.5, 0.5, 0.5489], ["N", 0.6667, 0.8333, 0.5489], ["N", 0.5, 0.0, 0.5489], ["N", 0.6667, 0.3333, 0.5489], ["N", 0.8333, 0.6667, 0.5489], ["N", 0.8333, 0.1667, 0.5489], ["Ga", 0.0, 0.5, 0.5057], ["Ga", 0.1667, 0.8333, 0.5057], ["Ga", 0.0, 0.0, 0.5057], ["Ga", 0.1667, 0.3333, 0.5057], ["Ga", 0.3333, 0.6667, 0.5057], ["Ga", 0.3333, 0.1667, 0.5057], ["Ga", 0.5, 0.5, 0.5057], ["Ga", 0.6667, 0.8333, 0.5057], ["Ga", 0.5, 0.0, 0.5057], ["Ga", 0.6667, 0.3333, 0.5057], ["Ga", 0.8333, 0.6667, 0.5057], ["Ga", 0.8333, 0.1667, 0.5057], ["N", 0.1667, 0.6667, 0.4915], ["N", 0.3333, 1.0, 0.4915], ["N", 0.1667, 0.1667, 0.4915], ["N", 0.3333, 0.5, 0.4915], ["N", 0.5, 0.8333, 0.4915], ["N", 0.5, 0.3333, 0.4915], ["N", 0.6667, 0.6667, 0.4915], ["N", 0.8333, 1.0, 0.4915], ["N", 0.6667, 0.1667, 0.4915], ["N", 0.8333, 0.5, 0.4915], ["N", 0.0, 0.8333, 0.4915], ["N", 1.0, 0.3333, 0.4915], ["Ga", 0.1667, 0.6667, 0.4482], ["Ga", 0.3333, 1.0, 0.4482], ["Ga", 0.1667, 0.1667, 0.4482], ["Ga", 0.3333, 0.5, 0.4482], ["Ga", 0.5, 0.8333, 0.4482], ["Ga", 0.5, 0.3333, 0.4482], ["Ga", 0.6667, 0.6667, 0.4482], ["Ga", 0.8333, 1.0, 0.4482], ["Ga", 0.6667, 0.1667, 0.4482], ["Ga", 0.8333, 0.5, 0.4482], ["Ga", 0.0, 0.8333, 0.4482], ["Ga", 1.0, 0.3333, 0.4482], ["N", 0.0, 0.5, 0.4341], ["N", 0.1667, 0.8333, 0.4341], ["N", 0.0, 0.0, 0.4341], ["N", 0.1667, 0.3333, 0.4341], ["N", 0.3333, 0.6667, 0.4341], ["N", 0.3333, 0.1667, 0.4341], ["N", 0.5, 0.5, 0.4341], ["N", 0.6667, 0.8333, 0.4341], ["N", 0.5, 0.0, 0.4341], ["N", 0.6667, 0.3333, 0.4341], ["N", 0.8333, 0.6667, 0.4341], ["N", 0.8333, 0.1667, 0.4341], ["Ga", 0.0, 0.5, 0.3908], ["Ga", 0.1667, 0.8333, 0.3908], ["Ga", 0.0, 0.0, 0.3908], ["Ga", 0.1667, 0.3333, 0.3908], ["Ga", 0.3333, 0.6667, 0.3908], ["Ga", 0.3333, 0.1667, 0.3908], ["Ga", 0.5, 0.5, 0.3908], ["Ga", 0.6667, 0.8333, 0.3908], ["Ga", 0.5, 0.0, 0.3908], ["Ga", 0.6667, 0.3333, 0.3908], ["Ga", 0.8333, 0.6667, 0.3908], ["Ga", 0.8333, 0.1667, 0.3908], ["N", 0.1667, 0.6667, 0.3766], ["N", 0.3333, 1.0, 0.3766], ["N", 0.1667, 0.1667, 0.3766], ["N", 0.3333, 0.5, 0.3766], ["N", 0.5, 0.8333, 0.3766], ["N", 0.5, 0.3333, 0.3766], ["N", 0.6667, 0.6667, 0.3766], ["N", 0.8333, 1.0, 0.3766], ["N", 0.6667, 0.1667, 0.3766], ["N", 0.8333, 0.5, 0.3766], ["N", 0.0, 0.8333, 0.3766], ["N", 1.0, 0.3333, 0.3766], ["H", 0.3333, 1.0, 0.3541], ["H", 0.1667, 0.1667, 0.3541], ["H", 0.3333, 0.5, 0.3541], ["H", 0.5, 0.8333, 0.3541], ["H", 0.6667, 0.6667, 0.3541], ["H", 0.6667, 0.1667, 0.3541], ["H", 0.8333, 0.5, 0.3541], ["H", 0.0, 0.8333, 0.3541], ["H", 1.0, 0.3333, 0.3541], ["Ga", 0.9944, 0.4926, 0.9987], ["Ga", 0.1606, 0.8329, 0.9979], ["Ga", 0.9952, 0.996, 0.0003], ["Ga", 0.1596, 0.3293, 0.001], ["Ga", 0.3246, 0.6686, 0.0009], ["Ga", 0.3289, 0.1646, 0.0009], ["Ga", 0.4901, 0.4979, 0.9988], ["Ga", 0.6556, 0.824, 0.9992], ["Ga", 0.4964, 0.9975, 0.9986], ["Ga", 0.6639, 0.331, 0.0022], ["Ga", 0.8203, 0.6545, 0.0004], ["Ga", 0.824, 0.161, 0.9993], ["N", 0.1567, 0.665, 0.0136], ["N", 0.3311, 0.9999, 0.0139], ["N", 0.1636, 0.1636, 0.0146], ["N", 0.3263, 0.5004, 0.014], ["N", 0.4942, 0.8322, 0.0146], ["N", 0.4941, 0.3325, 0.0135], ["N", 0.6572, 0.6607, 0.0146], ["N", 0.8262, 0.9944, 0.0125], ["N", 0.6613, 0.1615, 0.0152], ["N", 0.8317, 0.4952, 0.0149], ["N", 0.99, 0.8251, 0.0133], ["N", 0.991, 0.3249, 0.0144], ["Ga", 0.1648, 0.6666, 0.0569], ["Ga", 0.3337, 0.9999, 0.057], ["Ga", 0.1665, 0.1664, 0.0576], ["Ga", 0.333, 0.5006, 0.0572], ["Ga", 0.4996, 0.8338, 0.0573], ["Ga", 0.499, 0.3335, 0.0573], ["Ga", 0.6654, 0.6661, 0.0573], ["Ga", 0.8321, 0.9994, 0.0566], ["Ga", 0.666, 0.1653, 0.0576], ["Ga", 0.8342, 0.4998, 0.0575], ["Ga", 0.9989, 0.8317, 0.0567], ["Ga", 0.9983, 0.3323, 0.0573], ["N", 0.0, 0.5, 0.0716], ["N", 0.1667, 0.8333, 0.0716], ["N", 0.0, 0.0, 0.0716], ["N", 0.1667, 0.3333, 0.0716], ["N", 0.3333, 0.6667, 0.0716], ["N", 0.3333, 0.1667, 0.0716], ["N", 0.5, 0.5, 0.0716], ["N", 0.6667, 0.8333, 0.0716], ["N", 0.5, 0.0, 0.0716], ["N", 0.6667, 0.3333, 0.0716], ["N", 0.8333, 0.6667, 0.0716], ["N", 0.8333, 0.1667, 0.0716], ["Ga", 0.0, 0.5, 0.1149], ["Ga", 0.1667, 0.8333, 0.1149], ["Ga", 0.0, 0.0, 0.1149], ["Ga", 0.1667, 0.3333, 0.1149], ["Ga", 0.3333, 0.6667, 0.1149], ["Ga", 0.3333, 0.1667, 0.1149], ["Ga", 0.5, 0.5, 0.1149], ["Ga", 0.6667, 0.8333, 0.1149], ["Ga", 0.5, 0.0, 0.1149], ["Ga", 0.6667, 0.3333, 0.1149], ["Ga", 0.8333, 0.6667, 0.1149], ["Ga", 0.8333, 0.1667, 0.1149], ["N", 0.1667, 0.6667, 0.129], ["N", 0.3333, 1.0, 0.129], ["N", 0.1667, 0.1667, 0.129], ["N", 0.3333, 0.5, 0.129], ["N", 0.5, 0.8333, 0.129], ["N", 0.5, 0.3333, 0.129], ["N", 0.6667, 0.6667, 0.129], ["N", 0.8333, 1.0, 0.129], ["N", 0.6667, 0.1667, 0.129], ["N", 0.8333, 0.5, 0.129], ["N", 0.0, 0.8333, 0.129], ["N", 1.0, 0.3333, 0.129], ["Ga", 0.1667, 0.6667, 0.1723], ["Ga", 0.3333, 1.0, 0.1723], ["Ga", 0.1667, 0.1667, 0.1723], ["Ga", 0.3333, 0.5, 0.1723], ["Ga", 0.5, 0.8333, 0.1723], ["Ga", 0.5, 0.3333, 0.1723], ["Ga", 0.6667, 0.6667, 0.1723], ["Ga", 0.8333, 1.0, 0.1723], ["Ga", 0.6667, 0.1667, 0.1723], ["Ga", 0.8333, 0.5, 0.1723], ["Ga", 0.0, 0.8333, 0.1723], ["Ga", 1.0, 0.3333, 0.1723], ["N", 0.0, 0.5, 0.1865], ["N", 0.1667, 0.8333, 0.1865], ["N", 0.0, 0.0, 0.1865], ["N", 0.1667, 0.3333, 0.1865], ["N", 0.3333, 0.6667, 0.1865], ["N", 0.3333, 0.1667, 0.1865], ["N", 0.5, 0.5, 0.1865], ["N", 0.6667, 0.8333, 0.1865], ["N", 0.5, 0.0, 0.1865], ["N", 0.6667, 0.3333, 0.1865], ["N", 0.8333, 0.6667, 0.1865], ["N", 0.8333, 0.1667, 0.1865], ["Ga", 0.0, 0.5, 0.2298], ["Ga", 0.1667, 0.8333, 0.2298], ["Ga", 0.0, 0.0, 0.2298], ["Ga", 0.1667, 0.3333, 0.2298], ["Ga", 0.3333, 0.6667, 0.2298], ["Ga", 0.3333, 0.1667, 0.2298], ["Ga", 0.5, 0.5, 0.2298], ["Ga", 0.6667, 0.8333, 0.2298], ["Ga", 0.5, 0.0, 0.2298], ["Ga", 0.6667, 0.3333, 0.2298], ["Ga", 0.8333, 0.6667, 0.2298], ["Ga", 0.8333, 0.1667, 0.2298], ["N", 0.1667, 0.6667, 0.2439], ["N", 0.3333, 1.0, 0.2439], ["N", 0.1667, 0.1667, 0.2439], ["N", 0.3333, 0.5, 0.2439], ["N", 0.5, 0.8333, 0.2439], ["N", 0.5, 0.3333, 0.2439], ["N", 0.6667, 0.6667, 0.2439], ["N", 0.8333, 1.0, 0.2439], ["N", 0.6667, 0.1667, 0.2439], ["N", 0.8333, 0.5, 0.2439], ["N", 0.0, 0.8333, 0.2439], ["N", 1.0, 0.3333, 0.2439], ["H", 0.3333, 1.0, 0.2665], ["H", 0.1667, 0.1667, 0.2665], ["H", 0.3333, 0.5, 0.2665], ["H", 0.5, 0.8333, 0.2665], ["H", 0.6667, 0.6667, 0.2665], ["H", 0.6667, 0.1667, 0.2665], ["H", 0.8333, 0.5, 0.2665], ["H", 0.0, 0.8333, 0.2665], ["H", 1.0, 0.3333, 0.2665], ["O", 0.4939, 0.6486, 0.7093], ["O", 0.9733, 0.1921, 0.9122], ["O", 0.1545, 0.3262, 0.961], ["Ti", 0.3361, 0.8756, 0.9344], ["N", 0.5557, 0.4184, 0.71], ["O", 0.7768, 0.6497, 0.7186], ["O", 0.3078, 0.422, 0.81], ["O", 0.88, 0.1574, 0.6584], ["N", 0.784, 0.181, 0.8594], ["Ti", 0.6847, 0.2731, 0.8738], ["N", 0.4629, 0.5881, 0.8963], ["O", 0.7068, 0.6319, 0.9112], ["Si", 0.384, 0.351, 0.8275], ["Ti", 0.211, 0.7249, 0.6772], ["O", 0.0221, 0.0048, 0.9604], ["O", 0.5623, 0.001, 0.6619], ["O", 0.134, 0.5078, 0.8048], ["N", 0.1934, 0.8866, 0.9578], ["Si", 0.7763, 0.2693, 0.7351], ["O", 0.9938, 0.4561, 0.9592], ["O", 0.5238, 0.5586, 0.7678], ["Si", 0.1541, 0.3891, 0.8206], ["N", 0.8308, 0.9006, 0.7056], ["O", 0.7423, 0.9002, 0.8981], ["O", 0.6197, 0.7822, 0.6633], ["O", 0.0748, 0.4544, 0.7116], ["O", 0.501, 0.1923, 0.86], ["Si", 0.1509, 0.0043, 0.9441], ["Ti", 0.2799, 0.0389, 0.6835], ["Ti", 0.5012, 0.8074, 0.6939], ["O", 0.2189, 0.3612, 0.7412], ["N", 0.0386, 0.219, 0.8079], ["N", 0.2832, 0.9238, 0.8471], ["O", 0.0158, 0.542, 0.6648], ["Ti", 0.9394, 0.824, 0.7035], ["Si", 0.3845, 0.3254, 0.9346], ["N", 0.2226, 0.5087, 0.9125], ["Si", 0.026, 0.1768, 0.6704], ["O", 0.1403, 0.9645, 0.7089], ["O", 0.7767, 0.1393, 0.9571], ["Si", 0.8935, 0.6208, 0.8514], ["O", 0.3806, 0.7328, 0.8586], ["O", 0.1699, 0.724, 0.902], ["Ti", 0.8034, 0.0248, 0.7241], ["O", 0.7532, 0.4808, 0.8682], ["Si", 0.6482, 0.1722, 0.9464], ["O", 0.4537, 0.0944, 0.6996], ["O", 0.4382, 0.1141, 0.8034], ["Ti", 0.6446, 0.6367, 0.6851], ["N", 0.8243, 0.4299, 0.7197], ["Si", 0.6365, 0.5278, 0.9393], ["O", 0.8379, 0.7159, 0.6652], ["O", 0.8286, 0.6149, 0.8188], ["Ti", 0.5372, 0.9986, 0.7613], ["Si", 0.3839, 0.8523, 0.8371], ["O", 0.3158, 0.6964, 0.9602], ["Ti", 0.9632, 0.2169, 0.8748], ["N", 0.4699, 0.4843, 0.9555], ["Si", 0.2976, 0.4384, 0.8868], ["Ti", 0.6582, 0.934, 0.9341], ["N", 0.2637, 0.1724, 0.8314], ["Ti", 0.1668, 0.8213, 0.7444], ["O", 0.4121, 0.4143, 0.8612], ["O", 0.0439, 0.0422, 0.6609], ["O", 0.5481, 0.9757, 0.837], ["Si", 0.9769, 0.5184, 0.7012], ["O", 0.6626, 0.1997, 0.9109], ["O", 0.0124, 0.1846, 0.7067], ["Ti", 0.0588, 0.3713, 0.9354], ["Si", 0.6966, 0.1133, 0.8268], ["N", 0.5123, 0.0082, 0.9555], ["Si", 0.5222, 0.3484, 0.6755], ["O", 0.9969, 0.846, 0.7502], ["O", 0.6503, 0.6935, 0.8555], ["N", 0.1158, 0.6916, 0.7697], ["N", 0.6295, 0.2858, 0.6626], ["O", 0.7363, 0.1718, 0.7039], ["Si", 0.069, 0.3225, 0.7289], ["N", 0.5491, 0.4959, 0.6577], ["O", 0.9559, 0.4039, 0.8964], ["Ti", 0.1647, 0.8626, 0.8833], ["O", 0.5417, 0.3772, 0.9186], ["Si", 0.9, 0.15, 0.7827], ["N", 0.2223, 0.8808, 0.6595], ["N", 0.6019, 0.9289, 0.7286], ["N", 0.6306, 0.1963, 0.7558], ["O", 0.9091, 0.0252, 0.7616], ["O", 0.3303, 0.7945, 0.7075], ["Ti", 0.4262, 0.6532, 0.9365], ["Si", 0.7071, 0.4857, 0.7289], ["Ti", 0.5433, 0.7645, 0.8788], ["O", 0.6488, 0.3001, 0.9626], ["O", 0.3034, 0.1716, 0.953], ["N", 0.5418, 0.4049, 0.8122], ["O", 0.3261, 0.9841, 0.9067], ["Si", 0.6007, 0.1405, 0.6818], ["O", 0.3188, 0.6286, 0.7603], ["Si", 0.9239, 0.8905, 0.7758], ["O", 0.3598, 0.2163, 0.6626], ["Ti", 0.3948, 0.5349, 0.744], ["O", 0.3399, 0.6886, 0.6598], ["N", 0.4847, 0.8235, 0.914], ["Ti", 0.9204, 0.9134, 0.8865], ["Ti", 0.5887, 0.279, 0.7918], ["O", 0.7049, 0.4703, 0.7652], ["O", 0.6986, 0.2644, 0.8192], ["N", 0.6151, 0.789, 0.9578], ["Ti", 0.6075, 0.5453, 0.8771], ["O", 0.1581, 0.3219, 0.6598], ["N", 0.9152, 0.2532, 0.7507], ["Ti", 0.1093, 0.5421, 0.8823], ["O", 0.348, 0.7818, 0.8045], ["O", 0.7571, 0.5822, 0.9633], ["Si", 0.2265, 0.6508, 0.7857], ["O", 0.2805, 0.3061, 0.9078], ["Ti", 0.6821, 0.5816, 0.7938], ["Si", 0.368, 0.0964, 0.8371], ["O", 0.0561, 0.6876, 0.7084], ["N", 0.9538, 0.7808, 0.8694], ["O", 0.0255, 0.9642, 0.804], ["N", 0.7356, 0.0639, 0.7949], ["N", 0.155, 0.3934, 0.8596], ["O", 0.3574, 0.9401, 0.7547], ["N", 0.9913, 0.0633, 0.8589], ["Si", 0.0814, 0.0987, 0.8262], ["O", 0.0944, 0.9711, 0.9092], ["O", 0.0281, 0.5993, 0.8519], ["O", 0.7688, 0.7711, 0.7832]]}, "definitions": "The barrier for holes is the channel's valence edge less the insulator's, and that for electrons is the insulator's conduction edge less the channel's. By our own rule, the glass's valence edge passes over one filled level for every 20 anions, which in oxides usually puts it 0.2 to 0.7 eV under the highest, and with nitrogen can put it further. Its conduction edge passes over up to as many empty levels that are spread over fewer than ten atoms.", "run_times": ["r²SCAN and HSE06 on the channel's crystal (4 atoms): 11 s on 16 vCPUs (Intel Xeon).", "melt, quench and vibrations of the glass with PET-MAD, 6 runs (115 atoms): 1,496 to 3,101 s each on 4 vCPUs (AMD EPYC).", "r²SCAN relaxation of the glass in the DFT code, 6 runs (115 atoms): 349 to 1,073 s each on 16 vCPUs (Intel Xeon).", "levels of the glass in the DFT code, once with HSE06 and twice with dielectric-dependent PBE0, 6 runs (115 atoms): 582 to 804 s each on 16 vCPUs (Intel Xeon).", "melt and quench of the insulator on the channel with PET-MAD, 10 runs (296 atoms): 568 to 1,846 s each on 16 vCPUs (AMD EPYC, Intel Xeon).", "r²SCAN relaxation of the stack in the DFT code, 10 runs (386 atoms): 430 to 943 s each on 16 vCPUs (Intel Xeon)."]}